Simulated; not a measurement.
{"formula": "SrCo(AsO4)(OH)", "space_group": "P2_12_12_1", "property": "band gap", "method": {"name": "HSE06, without phonons or spin–orbit coupling", "program": "dft", "known_error": "In our tests on 44 magnetic insulators of 3d metals, HSE06 missed the measured gap, mostly an edge of absorption, by 0.7 eV on average, and was usually too wide."}, "notes": ["Excitations within a partly filled d shell can absorb light far below this gap.", "Coordinates of k are in the reciprocal axes of the conventional cell.", "The remaining notes are on the crystal's structure and ground state.", "r²SCAN+U can choose the wrong magnetic order, or give one to a crystal that really has none."], "structure": {"cell": {"a": 6.054, "b": 7.617, "c": 9.223}, "sites": [["Sr", "4a", 0.0264, 0.1358, 0.1675], ["Co", "4a", 0.2434, 0.2582, 0.5062], ["H", "4a", 0.0102, 0.9946, 0.4889], ["As", "4a", 0.0131, 0.6168, 0.6867], ["O", "4a", 0.0033, 0.104, 0.4344], ["O", "4a", 0.0088, 0.9408, 0.9284], ["O", "4a", 0.0673, 0.7876, 0.5751], ["O", "4a", 0.2293, 0.1414, 0.7224], ["O", "4a", 0.2377, 0.6053, 0.797]], "relaxed_in": "r²SCAN+U (U = 2.3 eV on Co)", "starting_structure": "a calculated one from the Materials Project"}, "values": {"band_gap_eV": 4.11, "gap_type": "indirect, but nearly direct", "valence_top_at": "zone-boundary point k = (0, 0.5, 0)", "conduction_bottom_at": "Γ", "least_direct_gap_eV": 4.13, "least_direct_gap_at": "Γ", "sizes_of_the_largest_moments_within_atomic_spheres_μB": {"Co": 2.57}}, "ground_state": {"method": "r²SCAN+U", "program": "dft", "energy_above_hull_meV_per_atom": 0, "band_gap_eV": 3.14, "magnetic_order": "antiferromagnetic"}, "run_times": {"this_property": ["HSE06 single point with band energies (36 atoms, 18 k-points, bands at 7 k-points, spin-polarised): 3.2 min on 16 vCPUs (AMD EPYC)."]}}